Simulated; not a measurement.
{"formula": "Zr4SnC2P", "space_group": "P-6m2", "property": "plasma frequency and Fermi velocity", "method": {"name": "r²SCAN", "program": "The DFT code and BoltzTraP2 26.3.1", "known_error": "In our tests on 28 metals, its plasma frequencies missed the measured ones by 13% in the median and were mostly too high, most of all in the magnets Fe and FeSn, at 1.7 and 2.6 times the measured."}, "notes": ["BoltzTraP2 interpolated the bands from 120 irreducible k-points. The sums over the Fermi surface are at 300 K, without spin–orbit coupling. The plasma frequency is Drude's, unscreened. All electrons are taken to have one mean free path λ, which isn't calculated. Correlations that make electrons heavier are left out."], "values": {"plasma_frequency_eV": 3.07, "rms_fermi_velocity_1e5_m_per_s": 4.87, "resistivity_times_mean_free_path_1e-16_ohm_m2": 26.7, "lowest_plasma_frequency_eV": 1.57, "highest_plasma_frequency_eV": 3.6, "resistivity_times_mean_free_path_along_best_axis_1e-16_ohm_m2": 20.3, "resistivity_times_mean_free_path_along_worst_axis_1e-16_ohm_m2": 72.7}, "structure": {"cell": {"a": 3.424, "c": 13.387}, "sites": [["Zr", "2g", 0, 0, 0.3672], ["Zr", "2h", "1/3", "2/3", 0.1793], ["Sn", "1a", 0, 0, 0], ["C", "2i", "2/3", "1/3", 0.2702], ["P", "1d", "1/3", "2/3", 0.5]], "relaxed_in": "r²SCAN", "starting_structure": "a calculated one from the Open Quantum Materials Database"}, "ground_state": {"method": "r²SCAN", "program": "dft", "energy_above_hull_meV_per_atom": 33, "magnetic_order": "none"}, "notes_on_the_results": {"notes": ["The plasma frequency is 3.60 eV in the ab plane and 1.57 along c, with a root mean square of 3.07. On their own k-mesh, these sums have 0.26 states per eV and atom at the Fermi level.", "The resistivity times λ is 20.3 × 10⁻¹⁶ Ω m² in the ab plane and 72.7 along c, with a harmonic mean of 26.7."]}, "run_times": {"this_property": ["r²SCAN single point with band energies, 2 runs (8 atoms, 432 k-points): 15 s (bands at 72 k-points) and 18 s (bands at 120 k-points) on 4 vCPUs (AMD EPYC).", "r²SCAN single point with band energies (8 atoms, 432 k-points, bands at 320 k-points): 12 s on 16 vCPUs (AMD EPYC).", "BoltzTraP2, band interpolation and Boltzmann transport, 2 runs (8 atoms, 7 bands): 4 s (120 irreducible k-points) and 5 s (72 irreducible k-points) on 4 vCPUs (AMD EPYC).", "Together these used 6.0 vCPU-minutes."]}}